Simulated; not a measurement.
{"formula": "Na3LiMn2O6", "space_group": "C2/m", "property": "altermagnetism and spin splitting", "method": {"name": "r²SCAN+U (U = 1.7 eV on Mn)", "program": "dft", "known_error": "Its classing of a given order agreed with a second analysis for all 137 antiferromagnets in our tests, so it is as sure as the calculated order and structure."}, "notes": ["The remaining notes are on the crystal's structure and ground state.", "In our tests on oxides, the gap in r²SCAN with a U missed measured ones by 0.5 eV on average, and was about as often too wide as too narrow.", "r²SCAN+U can choose the wrong magnetic order, or give one to a crystal that really has none."], "caution": "The crystal's structure or ground state is in some doubt; see the notes after the results.", "structure": {"cell": {"a": 5.157, "b": 8.952, "c": 5.352, "beta": 106.49}, "sites": [["Na", "2a", 0, 0, 0], ["Na", "4h", 0, 0.1561, 0.5], ["Li", "2d", 0, 0.5, 0.5], ["Mn", "4g", 0, 0.3327, 0], ["O", "4i", 0.3227, 0, 0.7838], ["O", "8j", 0.2504, 0.3132, 0.7961]], "relaxed_in": "r²SCAN+U (U = 1.7 eV on Mn)", "starting_structure": "a calculated one from the Open Quantum Materials Database"}, "values": {"is_altermagnet": false, "largest_spin_moment_within_a_sphere_μB": 2.66}, "ground_state": {"method": "r²SCAN+U", "program": "dft", "energy_above_hull_meV_per_atom": 47, "magnetic_order": "antiferromagnetic"}, "notes_on_the_results": {"notes": ["In the calculated order, spins are opposed in all of the Mn–Mn pairs at 2.97 Å and in all at 2.99 Å. The real crystal's pattern can be another.", "It isn't an altermagnet, since an inversion takes one spin's atoms to the other's, which makes the two spins' bands the same at every k-point. None of the orders that were searched is one.", "The remaining notes are on the crystal's structure and ground state.", "The crystal lies 47 meV per atom above another structure of this formula, one from Alexandria in space group C2/m too but with its atoms arranged differently."]}}